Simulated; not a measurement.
{"formula": "Sc6NbO12", "space_group": "R-3", "property": "orbital make-up of the electronic states", "method": {"name": "r²SCAN, with Löwdin's projections of the states", "program": "our DFT code", "known_error": "In our tests on 61 crystals, our DFT code and VASP agreed within 0.05 eV on a centre and 1 point on a share nine times in ten, but another choice of orbitals often changes a share by 10 to 60% of itself, and typically moves a centre by 0.1 eV, or by 0.3 for an early metal's d and 0.7 for a metal's p."}, "notes": ["Our DFT code projects the states on free atoms' orbitals, made orthogonal by Löwdin's method, and our own script averages over energy, so counts and shares are approximate.", "A shell's centre is the mean energy of the middle 80% of its filled states, over all its element's atoms, and its marks are the means around their 10% and 90% points. Its count includes its share of the bonds, so a formally empty shell has one too.", "What a shell has below the lowest energy that is counted, as in the 2s bands of N, O and F, is left out, so its count can be short.", "Energies are from the Fermi level, and states are counted down to −12 eV. A shell may have gaps between its marks, so its centre is a mean and needn't be a level. Weight in a distant band can pull a mark far out, and the centre too.", "Densities of states are of both spins, and are converged to about 5%, except beside narrow peaks and in dips. Those at the Fermi level are averaged over about 0.1 eV, so beside a steep edge they take in its tail.", "The rest of the states lies in shells that aren't named, such as most elements' outer s, or in no orbital, as between the atoms. Most metals' empty p shells aren't projected on, so their neighbours' counts and shares take in part of that weight.", "The d shell of Sc is wide enough to take in part of the neighbours' states, so its weight in the filled states and at the Fermi level can be too high.", "The remaining notes are on the crystal's structure and ground state.", "Without a U, r²SCAN can turn an insulating oxide or halide with moments into a metal.", "r²SCAN can give a metal moments that are too large, or that the real one lacks, and can choose the wrong order."], "caution": "The crystal's structure or ground state is in some doubt; see the notes after the results.", "structure": {"cell": {"a": 9.28, "c": 8.731}, "sites": [["Sc", "18f", 0.0352, 0.2516, 0.642], ["Nb", "3a", 0, 0, 0], ["O", "18f", 0.0263, 0.1935, 0.8803], ["O", "18f", 0.026, 0.2146, 0.394]], "relaxed_in": "r²SCAN", "starting_structure": "a calculated one from the Alexandria database"}, "values": {"filled_shells": {"Sc 3d": {"electrons_per_atom": 1.2, "centre_eV": -2.33, "lower_mark_eV": -3.7, "upper_mark_eV": -0.8}, "Nb 4d": {"electrons_per_atom": 2.5, "centre_eV": -3.59, "lower_mark_eV": -4.2, "upper_mark_eV": -1.7}, "O 2p": {"electrons_per_atom": 4.9, "centre_eV": -1.87, "lower_mark_eV": -3.7, "upper_mark_eV": -0.4}}, "states_at_the_fermi_level_per_eV_per_atom": 0.43, "mean_states_per_eV_per_atom_in_ranges_from_the_fermi_level": {"−1.5 to 0 eV": 0.97, "−0.3 to 0 eV": 0.84, "0 to 0.3 eV": 0.19, "0 to 1.5 eV": 0.037}, "shares_at_the_fermi_level_percent": {"O 2p": 95, "Sc 3d": 3, "the rest": 2}, "states_at_the_fermi_level_per_eV_per_atom_of_its_element": {"Sc 3d": 0.043, "Nb 4d": 0.034, "O 2p": 0.65}}, "ground_state": {"method": "r²SCAN", "program": "our DFT code", "energy_above_hull_meV_per_atom": 72, "magnetic_order": "ferromagnetic", "kind_of_order_is_decided_in_this_method": false}, "notes_on_the_results": {"notes": ["Within 1.5 eV of the Fermi level the density of states, per eV and atom and averaged over about 0.1 eV, is highest (1.10) at −0.75 eV. Within 1.5 eV of the Fermi level it is lowest (0.000) at the upper end of that range.", "The remaining notes are on the crystal's structure and ground state.", "The magnetic order is undecided, since no order with opposed spins was tried.", "The ground state's Fermi level lies about 0.2 eV below a gap of about 4.0 eV, with 1 hole between them for every 19 atoms."]}, "run_times": {"this_property": ["Our DFT code, r²SCAN single point with density of states (19 atoms, 6×6×6 k-mesh, 11×11×11 k-mesh for the density of states, spin-polarised): 67 s on 16 vCPUs (AMD EPYC)."]}}